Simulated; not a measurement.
{"formula": "NiPt", "space_group": "P4/mmm", "property": "barrier to an atom's migration", "of": {"atom": "Ni", "mechanism": "interstitial", "path": "the easiest"}, "method": {"name": "r²SCAN in a supercell, on paths from nudged elastic bands in the learned potential PET-OMat", "program": "The DFT code, with UPET 0.3.1 and ASE 3.30 for the paths", "known_error": "For self-interstitials in our tests, plain r²SCAN was within 0.06 eV of the measured barrier in four pure metals, and 0.8 eV above it in platinum."}, "notes": ["The barrier is the least energy, above the lowest form of one isolated interstitial, at which the hops that were found join into an endless path. The energy to make the interstitial, its binding to other defects, and zero-point motion are left out.", "The supercell has 64 atoms and repeats every 10.5 Å, with the crystal's lattice held. The interstitial is neutral, since the crystal is a metal.", "Within one search, any second potential only recalculates the energies, with no atom moved, and its figures aren't given here.", "Fixed settings of the search for hops, unless a run says otherwise: BFGS relaxes the defect's forms to 0.015 eV/Å or for 150 steps, whichever comes first. A band starts with 5 to 9 images between its ends, and has springs of 1 eV/Å² and the improved tangent. FIRE moves it to 0.3 eV/Å or for 25 steps, and then, with its top image climbing and looser limits for the others, to 0.04 eV/Å or for 80 steps. A band that passes a resting place is split there. A top image that hasn't settled is then moved on its own, by BFGS. A hop is given up if its ends relax to other places, if over 0.12 eV/Å is left on its top image, or if an atom jumps over 2.2 Å between images. In a larger cell BFGS relaxes each form and saddle to 0.01 eV/Å or for 110 steps, with a saddle kept from moving along its band. Any band still running 120 minutes into the search is stopped, and so is any relaxation at 180 minutes.", "Fixed settings of DFT's correction of a hop: it takes up to 10 quasi-Newton steps, which start from the potential's force constants and move no atom over 0.2 Å. They end once the next is predicted to change the energy by under 0.02 eV, or 0.06 after the last that is allowed, and that change is added. A saddle whose first forces reach 0.15 eV/Å (rms) is also tested by a step off it, if any step is left.", "The values leave out spin–orbit coupling.", "The remaining notes are on the crystal's structure and ground state.", "r²SCAN can give a metal moments that are too large, or that the real one lacks, and can choose the wrong order."], "caution": "Some of these results are doubtful; see the notes after them.", "structure": {"cell": {"a": 2.71, "c": 3.572}, "sites": [["Ni", "1a", 0, 0, 0], ["Pt", "1d", 0.5, 0.5, 0.5]], "relaxed_in": "r²SCAN", "starting_structure": "a calculated one from the Materials Project"}, "values": {"barrier_eV": 0.11, "path_crosses_the_crystal": "in the ab plane", "hops_calculated_in_DFT": [{"between": "two like interstitial sites", "atoms_move_by_Å": [1.92, 1.92], "saddle_above_the_lowest_form_eV": 0.11}], "neighbours_of_the_atom_that_moves_farthest": {"at_the_limiting_saddle": "3 Ni at 2.05 to 2.27 Å and 2 Pt at 2.30 Å", "nearest_other_atom_there": "Ni at 2.68 Å"}, "by_the_learned_potential_alone": {"barrier_without_size_correction_eV": null, "energies_along_the_limiting_hop_without_size_correction_eV": [0.0, 0.08, 0.24, 0.31, 0.23, 0.08, 0.0], "limiting_hop_bows_by_Å": 0.0}}, "ground_state": {"method": "r²SCAN", "program": "dft", "energy_above_hull_meV_per_atom": 0, "magnetic_order": "ferromagnetic"}, "notes_on_the_results": {"notes": ["The potential's own values and the hops' lengths come from structures that the learned potential PET-OMat relaxed and DFT didn't. The potential was trained on PBE.", "As the potential relaxes it in this supercell, without DFT, the interstitial is at (0.50, 0.50, 0.00), with 4 Ni at 2.20 Å and 2 Pt at 2.27 Å.", "The barrier isn't corrected for the strain between the defect and its periodic copies, which is often worth 0.1 eV. The potential's correction, from a cell of 256 atoms (15.3 Å), wasn't applied, since its energies, on structures that it relaxed and DFT didn't, shift there against each other by up to 0.16 eV, which is more than strain would explain, so the cell's size may matter more than usual.", "The supercell's net moment is 41.6 μB with the interstitial at rest, and 42.0 at the saddle, where the moving Ni has 1.0. Each was started from one pattern of spins, and other states of the spins or orbitals, which weren't searched, could shift the barrier.", "On the potential's interstitial and saddle, r²SCAN found forces of 0.09 eV/Å (rms). Relaxing them in r²SCAN moved atoms by up to 0.04 Å. That took 1 step for the interstitial and 1 step for the saddle.", "No barrier is given for all three directions, since the search in the learned potential failed to reach the saddle of a hop that may decide the barrier.", "The potential's own barrier has no value, since the top of a hop that may decide the barrier changes from 0.31 to 0.15 eV between supercells of 64 and 256 atoms. Taken as they stand, its energies give 0.31 eV in this supercell. PET-OMat takes no spins as input, and learned mostly from parallel ones.", "The search follows a limited number of forms and hops, and can miss a lower path. Of 8 candidate hops, 5 were followed to a saddle.", "The remaining notes are on the crystal's structure and ground state.", "Learned potentials relaxed some other structures of this formula and put them higher, and DFT didn't calculate them, so one may still be lower."]}, "run_times": {"this_property": ["The learned potential PET-OMat, relaxations and nudged elastic bands for an interstitial's hops (65 atoms, at least 5 paths, minima and saddles relaxed again with 257 atoms): 13 min on 16 vCPUs (Intel Xeon).", "The learned potential PET-OMat, finite-difference Hessian to precondition DFT's steps, 2 runs (65 atoms): 41 to 44 s each on 4 vCPUs (AMD EPYC).", "r²SCAN single point, 4 runs (65 atoms, 75 k-points, spin-polarised): 2.0 to 3.5 min each on 16 vCPUs (AMD EPYC), summing to 11 min.", "Together these used 6.5 vCPU-hours."]}}